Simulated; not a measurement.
{"formula": "Lu4Hf3O12", "space_group": "P-1", "property": "self-trapping of a carrier as a small polaron", "of": {"carrier": "hole"}, "method": {"name": "r²SCAN supercell at one k-point, searched from several distortions in PBEsol, with the carrier's self-interaction avoided by taking its energy from an orbital of the distorted, neutral cell and its forces from a run with a twentieth of it, and corrected for the cell's size", "program": "VASP 6.6.1, with our DFT code for the permittivities, and pydefect 0.10.1 for the correction", "known_error": "In 34 cases in oxides and halides, of which only three were free holes, it agreed with measurement on whether a carrier traps itself."}, "notes": ["The values leave out spin–orbit coupling.", "The remaining notes are on the crystal's structure and ground state.", "The gap in r²SCAN is typically 20 to 30% too narrow, by our tests.", "With spin–orbit coupling a gap in r²SCAN is usually too narrow, so it needn't be nearer the real one than the gap without."], "values": {"trapping_energy_eV": null}, "structure": {"cell": {"a": 6.237, "b": 6.259, "c": 6.438, "alpha": 99.86, "beta": 98.75, "gamma": 99.48}, "sites": [["Lu", "2i", 0.3063, 0.1349, 0.6112], ["Lu", "2i", 0.3882, 0.6986, 0.8662], ["Hf", "1a", 0, 0, 0], ["Hf", "2i", 0.1509, 0.6039, 0.3291], ["O", "2i", 0.0284, 0.6771, 0.8864], ["O", "2i", 0.0822, 0.9185, 0.3075], ["O", "2i", 0.1721, 0.4267, 0.5736], ["O", "2i", 0.3157, 0.0699, 0.941], ["O", "2i", 0.4142, 0.5812, 0.1787], ["O", "2i", 0.4149, 0.8116, 0.5681]], "relaxed_in": "r²SCAN", "starting_structure": "a guess, made by putting other elements into another crystal's structure, and relaxing or resizing it with learned potentials"}, "ground_state": {"method": "r²SCAN", "program": "our DFT code", "energy_above_hull_meV_per_atom": 0, "magnetic_order": "none"}, "notes_on_the_results": {"notes": ["The supercell has 76 atoms, and its images lie 9.5 Å apart. In that cell, at one mean-value k-point, away from Γ, VASP relaxed six starting distortions with PBEsol, and then with r²SCAN the two lowest that stayed localised. In r²SCAN, at that k-point, the undistorted cell's highest filled orbital is 70% on O and 26% on Lu, counting only what lies within spheres about the atoms. The hole's level is the energy of the highest filled orbital of the distorted, neutral cell.", "Self-trapping energy: not settled, since r²SCAN puts Lu's 4f levels so high that they make much of the valence-band top, from which the hole's energy is counted.", "In the lowest state whose relaxation finished in r²SCAN, the hole traps itself and gains 0.67 eV over a free one at the valence-band top, and its level lies 1.85 eV above that edge. These numbers, and the structure below, are only for information and may be wrong.", "The carrier is shared by two O, which close from 2.64 to 2.36 Å and hold 36% of its orbital each.", "These energies already include pydefect's correction for the cell's small size, mostly for the ions' polarisation beyond it. It lowers the hole's energy by 0.36 eV and deepens its level by 0.70 eV, but those parts depend on the supercell. The correction uses a high-frequency permittivity of 4.1 to 4.2 by axis, and a static permittivity of 16.2 to 19.9 by axis."]}, "run_times": {"this_property": ["Our DFT code, r²SCAN single point (19 atoms, 48 k-points): 23 s on 4 vCPUs (AMD EPYC).", "Our DFT code, r²SCAN DFPT Γ-point phonons, permittivity and Born charges with their ground state (19 atoms, 48 k-points, further k-points of its own for the field's response): 81 s on 16 vCPUs (AMD EPYC).", "pydefect, finite-size charge corrections, 8 runs: 2 to 6 s each on 4 vCPUs (AMD EPYC), summing to 35 s."]}}